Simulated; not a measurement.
{"formula": "BaFeN3", "space_group": "Pmc2_1", "property": "effective masses", "method": {"name": "r²SCAN without spin–orbit coupling or phonons, as the bare bands' conductivity masses, averaged over each edge's carriers at 300 K", "program": "The DFT code and BoltzTraP2 26.3.1", "known_error": "We have no test on magnets, whose masses depend strongly on the functional."}, "notes": ["A carrier's mass is the harmonic mean over directions.", "The distance to the next band is the least at one k-point, among the states within 0.1 eV of the edge.", "The moments are held in their order, which a real crystal may have lost at 300 K. Another order, even of nearly the same energy, can halve or double a heavy mass.", "The remaining notes are on the crystal's structure and ground state.", "r²SCAN can choose the wrong magnetic order, or give one to a crystal that really has none."], "caution": "Some of these results are doubtful; see the notes after them.", "structure": {"cell": {"a": 4.003, "b": 7.531, "c": 5.818}, "sites": [["Ba", "2a", 0, 0.2154, 0], ["Fe", "2b", 0.5, 0.1276, 0.4872], ["N", "2b", 0.5, 0.0054, 0.7363], ["N", "2b", 0.5, 0.3523, 0.4243], ["N", "2b", 0.5, 0.4927, 0.914]], "relaxed_in": "r²SCAN", "starting_structure": "a calculated one from the Alexandria database"}, "values": {"electron_mass_mₑ": 1.5, "electron_masses_by_direction_mₑ": {"along b": 0.93, "along c": 2.0, "along a": 2.6}, "electron_density_of_states_mass_mₑ": 2.7, "effective_density_of_conduction_states_at_300_K_per_cm3": 1.1e+20, "distance_to_the_next_conduction_band_of_its_spin_eV": 0.13, "hole_mass_mₑ": 2.1, "hole_masses_by_direction_mₑ": {"along a": 1.3, "along c": 1.5, "along b": 28}, "hole_density_of_states_mass_mₑ": 4.8, "effective_density_of_valence_states_at_300_K_per_cm3": 2.6e+20, "distance_to_the_next_valence_band_of_its_spin_eV": 0.0}, "ground_state": {"method": "r²SCAN", "program": "dft", "energy_above_hull_meV_per_atom": 109, "magnetic_order": "antiferromagnetic"}, "notes_on_the_results": {"notes": ["Two bands of one spin meet at the valence top, to within 5 meV.", "HSE06 puts a band edge in another valley, so the masses may differ from these.", "The gap of these bands, 0.64 eV, is well under HSE06's, 1.09, but HSE06 can overstate the gaps of such compounds, so either may be the nearer.", "The magnetic cell is twice as large as the crystal's primitive cell. That folds the bands, so the next band can be the same one, brought from another wavevector.", "The remaining notes are on the crystal's structure and ground state.", "The crystal lies 109 meV per atom above another structure of this formula, one from Alexandria in space group Cmcm.", "Without a U, the gap in r²SCAN of a compound with moments on an open d shell can be several times too narrow."]}, "run_times": {"this_property": ["r²SCAN single point with band energies, 7 runs (20 atoms, 120 k-points, spin-polarised): from 18 s (bands at 2 k-points) to 1.8 min (bands at 320 k-points) on 16 vCPUs (AMD EPYC), summing to 7.2 min.", "BoltzTraP2, band interpolation and Boltzmann transport (20 atoms, 18 bands, 563 irreducible k-points): 18 s on 4 vCPUs (AMD EPYC).", "Together these used 1.9 vCPU-hours."]}}